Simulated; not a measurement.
{"property": "how strain changes a hop's barrier", "host": "zircon-type HfSiO4", "formula": "HfSiO4", "defect": "an interstitial H", "symbol": "H_i", "method": "Plane-wave PAW DFT, in a supercell of 180 sites with one k-point away from Γ, Gaussian smearing of 0.01 eV and no symmetry, at 0 K and without vibrations, dispersion or spin–orbit coupling. The starts are the lowest form and the highest saddle of the lowest path for long-range travel that a search with elastic bands had found in r²SCAN, without strain and with an older build. r²SCAN relaxed the atoms to 0.005 eV/Å without strain, and to 0.01 at each strain of the series. The saddle, to twice those forces, came from a minimum-mode search that tested its curvature and order once but not its ends, and was mostly followed by relaxations across that mode and our own Newton steps along it. HSE06 and PBEsol each moved the atoms again, without strain. Each method has its own lattice and elastic constants, and its cutoff's middle is 570 eV in r²SCAN, 510 eV in HSE06 and 510 eV in PBEsol. Each relaxed cell was searched for lower electronic states. A strained one starts from the unstrained structure and magnetic order, so another form may come lower under strain. Dipoles come from the stress less the perfect supercell's, averaged over the defect's own symmetry. Charged formation energies have Kumagai and Oba's correction, with r²SCAN's static permittivity and its slope in the strain. Their dipoles take the band edge's own slope, in place of the program's estimated offset. A barrier is a plain difference of energies.", "known_error": "This kind missed its check against measurements. The main methods missed five measured migration volumes, all small, by 93% of their mean size on average. Only one was in a host with a gap, germanium, where r²SCAN has the right sign but over twice the size. No saddle's anisotropy was checked. A migration volume can depend on the supercell's size, mostly in oxides and Ge. In r²SCAN a larger supercell changed 13 of 77 migration volumes by over 10% and 0.5 Å³, with a median of 19% among those. Ten of them were among the 32 in oxides, and two among the five in Ge.", "definitions": "Strain and stress are positive in tension. The conventional cell's a lies along x and its b in the plane of x and y, and tensors are listed as xx, yy, zz, yz, xz and xy. The elastic dipole is minus the formation energy's slope in the strain, with the atoms' chemical potentials fixed. The relaxation volume is that energy's slope in the pressure, where 1 Å³ is 6.24 meV/GPa. It's the crystal's change of volume at a fixed number of sites. An atom's listed neighbours are only its nearest, and may leave out bonds that are over about a tenth longer. A charged defect's values depend on where its electrons go, and have the Fermi level tied to the valence band's top unless they name the conduction band. Where a strain splits either edge, dipoles and slopes take its mean. The barrier is the saddle's energy over the lowest form's, which needn't lie beside it, and leaves out the defect's formation. The migration dipole is the saddle's less the mean over the lowest form's orientations, and a positive migration volume means that pressure raises the barrier. Under biaxial strain the crystal is a film on the named plane with a free face, and under uniaxial stress a bar along the named direction with free sides, both by linear elasticity. Slopes are for the printed orientation under each equivalent plane or direction. The series takes at each sign the one that lowers the energy most, as if the defect could turn, and does so for the form and the saddle separately, so it gives the easiest copy of this hop, which needn't be enough for long-range travel. The barrier's slopes hold only while a strain splits the lowest form's orientations by less than kT.", "notes": ["This charge needn't be the stable one at a given Fermi level."], "host_crystal": {"space_group": "I4_1/amd", "a_b_c_Å": {"r²SCAN": [6.581, 6.581, 5.971], "HSE06": [6.591, 6.591, 5.958], "PBEsol": [6.582, 6.582, 5.965]}, "volume_per_atom_Å3": {"r²SCAN": 10.78, "HSE06": 10.78, "PBEsol": 10.77}, "bulk_modulus_GPa": {"r²SCAN": 235, "HSE06": 231, "PBEsol": 226}, "elastic_constants_in_r²SCAN_GPa": {"C11": 448, "C12": 69, "C13": 156, "C33": 501, "C44": 117, "C66": 53}, "band_gap_eV": {"r²SCAN": 5.99, "HSE06": 7.24, "PBEsol": 5.37}, "gap_under_pressure_meV_per_GPa": {"r²SCAN": 24.8, "HSE06": 24.6, "PBEsol": 22.8}}, "lowest_form": {"charge": -1, "net_spin_μB": 0, "structure_in_r²SCAN": {"point_group_within_0.1_Å": "2/m", "in_words": "One H lies between the sites, with 2 Si at 1.61 Å.", "nearest_atoms_Å": ["H 0.00 0.00 0.00", "Si -1.45 0.00 0.69", "Si 1.45 0.00 -0.69"]}, "Bader_charges_and_volumes_in_r²SCAN": "H -0.76 e and 5.6 Å³; the perfect host's Hf +2.81 e and 9.4 Å³; the perfect host's O -1.53 e and 13.1 Å³; the perfect host's Si +3.32 e and 2.8 Å³", "elastic_dipole_eV": {"r²SCAN": [0.1, 4.4, 10.8, 0.0, 6.2, 0.0], "HSE06": [0.1, 4.5, 10.7, 0.0, 6.2, 0.0], "PBEsol": [0.4, 4.0, 10.4, 0.0, 5.7, 0.0]}, "relaxation_volume_Å3": {"r²SCAN": 2.9, "HSE06": 2.8, "PBEsol": 2.9}, "relaxation_volume_with_the_Fermi_level_at_the_conduction_band_Å3": {"r²SCAN": -1.1, "HSE06": -1.1, "PBEsol": -0.8}}, "saddle": {"charge": -1, "net_spin_μB": 0, "structure_in_r²SCAN": {"point_group_within_0.1_Å": "2", "in_words": "One H lies between the sites, with 1 Si at 1.47 Å. The host's other largest moves are O by 0.48 Å and O by 0.48 Å.", "nearest_atoms_Å": ["H 0.00 0.00 0.00", "Si 1.04 -1.03 -0.01", "O 1.66 0.00 1.27", "O 0.01 -1.65 -1.28"]}, "Bader_charges_and_volumes_in_r²SCAN": "H -0.73 e and 6.8 Å³", "elastic_dipole_eV": {"r²SCAN": [1.7, 1.7, 7.7, 3.4, 3.4, 1.1], "HSE06": [1.8, 1.8, 7.9, 3.5, 3.5, 1.1], "PBEsol": [1.2, 1.2, 7.1, 3.2, 3.2, 1.0]}, "relaxation_volume_Å3": {"r²SCAN": 2.1, "HSE06": 2.2, "PBEsol": 1.8}, "relaxation_volume_with_the_Fermi_level_at_the_conduction_band_Å3": {"r²SCAN": -1.9, "HSE06": -1.8, "PBEsol": -1.9}}, "hop": {"largest_moves_between_its_ends": "H by (-1.6, -1.6, 1.5) Å", "barrier_eV": {"r²SCAN": 0.44, "HSE06": 0.44, "PBEsol": 0.44}, "migration_dipole_eV": {"r²SCAN": [-0.6, -0.6, -3.1, 3.4, 3.4, 1.1], "HSE06": [-0.5, -0.5, -2.9, 3.5, 3.5, 1.1], "PBEsol": [-1.0, -1.0, -3.3, 3.2, 3.2, 1.0]}, "migration_volume_Å3": {"r²SCAN": -0.8, "HSE06": -0.7, "PBEsol": -1.1}, "slopes_of_the_barrier": {"meV_per_%_of_biaxial_strain": {"(0 0 1)": {"r²SCAN": -8, "HSE06": -8, "PBEsol": 0}}, "meV_per_%_of_strain_under_uniaxial_stress": {"[1 0 0], [0 1 0]": {"r²SCAN": -4, "HSE06": -4, "PBEsol": 0}}}, "classical_rates_with_an_assumed_prefactor_of_1e13_per_s": {"at_400_°C": {"log10_of_hops_per_s": {"r²SCAN": 9.7, "HSE06": 9.7, "PBEsol": 9.7}, "factor_at_1_GPa_of_pressure": {"r²SCAN": 1.1, "HSE06": 1.1, "PBEsol": 1.1}, "range_of_the_methods_in_decades": 0.0}}}, "agreement_of_the_methods": "Each of the defect's volumes and slopes has 3 methods. Of the 6 that aren't close to zero, they differ on the sign of 1 (the biaxial slope for the barrier on (0 0 1)), and their range is a median 24% of the largest size.", "series_in_r²SCAN": {"hydrostatic_pressure": {"volume_change_%": [-1.5, 0.0, 1.5], "pressure_GPa": [3.67, 0.0, -3.39], "lowest_form": {"mean_distance_from_H_to_its_2_nearest_Si_Å": [1.599, 1.606, 1.613]}, "saddle": {"mean_distance_from_H_to_its_1_nearest_Si_Å": [1.469, 1.469, 1.469]}, "barrier_eV": [0.419, 0.44, 0.454]}, "biaxial_strain_on_(0 0 1)": {"strain_%": [-2.0, -1.0, 0.0, 1.0, 2.0], "stress_GPa": [-9.27, -4.41, 0.0, 3.98, 7.53], "volume_change_per_unit_strain": 1.38, "lowest_form": {"mean_distance_from_H_to_its_2_nearest_Si_Å": [1.588, 1.597, 1.606, 1.615, 1.624]}, "saddle": {"mean_distance_from_H_to_its_1_nearest_Si_Å": [1.464, 1.466, 1.469, 1.471, 1.474]}, "barrier_eV": [0.434, 0.443, 0.44, 0.427, 0.405]}, "uniaxial_stress_along_[1 0 0]_unless_another_is_named": {"strain_%": [-1.0, 0.0, 1.0], "stress_GPa": [-4.13, 0.0, 3.83], "volume_change_per_unit_strain": 0.65, "lowest_form": {"direction": ["[1 0 0]", null, "[0 1 0]"], "mean_distance_from_H_to_its_2_nearest_Si_Å": [1.595, 1.606, 1.603]}, "saddle": {"mean_distance_from_H_to_its_1_nearest_Si_Å": [1.468, 1.469, 1.47]}, "barrier_eV": [0.464, 0.44, 0.456]}}, "run_times": ["r²SCAN relaxation and search for lower states of the perfect supercell, in the DFT code (180 atoms): 201 s on 16 vCPUs (AMD EPYC).", "r²SCAN relaxation and search for lower states, in the DFT code (181 atoms): 433 s on 16 vCPUs (Intel Xeon).", "r²SCAN relaxations and searches for lower states under strain of the perfect supercell, in the DFT code, 4 runs (180 atoms): 239 to 641 s each on 16 vCPUs (AMD EPYC).", "r²SCAN relaxations and searches for lower states under strain, in the DFT code (181 atoms): 1,180 s on 16 vCPUs (AMD EPYC).", "r²SCAN saddle search and search for lower states, in the DFT code (181 atoms): 563 s on 16 vCPUs (AMD EPYC).", "r²SCAN saddle searches and searches for lower states under strain, in the DFT code (181 atoms): 1,835 s on 16 vCPUs (Intel Xeon).", "HSE06 relaxation and search for lower states of the perfect supercell, in the DFT code (180 atoms): 38 s on one H200.", "HSE06 relaxation and search for lower states, in the DFT code (181 atoms): 39 s on one H200.", "HSE06 saddle search and search for lower states, in the DFT code (181 atoms): 38 s on one H200.", "PBEsol relaxation and search for lower states of the perfect supercell, in the DFT code (180 atoms): 111 s on 8 vCPUs (AMD EPYC).", "PBEsol relaxation and search for lower states, in the DFT code (181 atoms): 214 s on 8 vCPUs (Intel Xeon).", "PBEsol saddle search and search for lower states, in the DFT code (181 atoms): 277 s on 8 vCPUs (Intel Xeon)."]}